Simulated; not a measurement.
{"formula": "SrAu5", "space_group": "R32", "property": "relaxed structure and formation energy", "method": {"name": "r²SCAN", "program": "our DFT code", "known_error": "On alloys and other crystals with few anions or none in our tests, it missed measured formation enthalpies by 0.05 eV per atom and volumes by 1.5% on average. Its competing phases and elements may have used any of our builds. Put on one zero, their energies agreed within 0.13 meV per atom in nine of ten, but about one magnetic run in fifty ended in another state."}, "notes": ["The values with spin–orbit coupling rest on a further run, with no atom moved. All the others leave it out. In our tests on six compounds, our DFT code and VASP differed by 0.01 eV per atom on average in the coupling's effect on the formation energy.", "The hull is built from a list of measured and predicted phases of these elements, in the same method. Most of those were relaxed by a learned potential and then loosely by DFT, which in a few left the potential's cell as it was.", "In our tests the cohesive energies of 22 transition metals missed by 0.4 eV per atom on average, and a compound carries its elements' errors in proportion.", "The states at the Fermi level are averaged over about 0.1 eV.", "A label such as Au1 counts that element's sites, in the structure's order.", "The formation energy is relative to fcc Sr (ferromagnetic in r²SCAN, unlike the real metal; the moments lower that metal by about 8 meV per Sr atom) and fcc Au."], "caution": "Some of these results are doubtful; see the notes after them.", "structure": {"cell": {"a": 6.278, "c": 11.672}, "sites": [["Sr", "3a", 0, 0, 0], ["Au", "6c", 0, 0, 0.2936], ["Au", "9e", 0.7434, 0, 0.5]], "relaxed_in": "r²SCAN", "before_relaxation": {"source": "a guess, made by putting other elements into another crystal's structure, and relaxing or resizing it with learned potentials", "space_group": "R32", "cell": {"a": 5.645, "c": 14.361}, "sites": [["Sr", "3a", 0, 0, 0], ["Au", "6c", 0, 0, 0.3301], ["Au", "9e", 0.7522, 0, 0.5]]}}, "values": {"formation_energy_eV_per_atom": -0.307, "energy_above_hull_meV_per_atom": 175, "cohesive_energy_eV_per_atom": 3.46, "band_gap_eV": 0.0, "states_at_fermi_level_per_eV_per_atom": 0.26, "unenhanced_sommerfeld_coefficient_mJ_per_K2_per_mol_of_atoms": 0.6, "density_g_per_cm3": 13.41, "volume_Å3_per_atom": 22.13, "magnetic_order": "none", "formation_energy_with_spin_orbit_eV_per_atom": -0.293, "band_gap_with_spin_orbit_eV": 0.0, "states_at_fermi_level_with_spin_orbit_per_eV_per_atom": 0.26, "dimensions_of_bonding": 3, "is_polar": false, "nearest_neighbours_Å": {"Au–Au": 2.79, "Sr–Au": 3.07}, "neighbours": {"Sr": "14 Au (6 at 3.07, 2 at 3.43 and 6 at 3.65 Å)", "Au1": "6 Au (3 at 2.80 and 3 at 2.90 Å) and 4 Sr (1 at 3.43 and 3 at 3.65 Å)", "Au2": "6 Au (2 at 2.79, 2 at 2.80 and 2 at 2.90 Å) and 2 Sr at 3.07 Å"}, "lowest_mixture_of_other_formulas": [{"formula": "Sr3Au11", "space_group": "Immm", "share_of_atoms": 0.563, "formation_energy_eV_per_atom": -0.559, "structure_is_from": "Alexandria"}, {"formula": "Sr2Au17", "space_group": "R-3m", "share_of_atoms": 0.437, "formation_energy_eV_per_atom": -0.305, "structure_is_from": "Alexandria"}], "energy_above_that_mixture_meV_per_atom": 141}, "measured": ["Measured on SrAu5 (P6/mmm): volume 21.10 Å³/atom (diffraction)."], "notes_on_the_results": {"notes": ["DFT reaches this structure both by itself and after a learned potential has taken the relaxation's first steps. No distortion of lower symmetry was looked for, except any that an order of spins or orbitals brings, so the crystal may be unstable against one.", "The crystal's relaxation moved far from the starting structure.", "The crystal lies 175 meV per atom above another structure of this formula, a measured one (COD 1510572) in space group P6/mmm. That structure has a formation energy of −0.482 eV per atom and 21.4 Å³ per atom, and is listed with 6 atoms in its primitive cell. On its own mesh of k-points, that structure's gap is zero in r²SCAN.", "No lower state came from starting with parallel spins."]}, "run_times": {"relaxation_and_ground_state": ["The learned potential PET-MAD, first guess at the structure, which DFT may not use (6 atoms): 12 s on 4 vCPUs (AMD EPYC).", "Our DFT code, r²SCAN single point, 10 runs (6 atoms): from 9 s (320 k-points, light settings) to 40 s (9×9×9 k-mesh) on 4 vCPUs (Intel Xeon), summing to 3.5 min.", "Our DFT code, r²SCAN relaxation, 4 runs (6 atoms): from 10 s (5×5×5 k-mesh, 2 steps) to 42 s (7×7×7 k-mesh, 5 steps) on 4 vCPUs (Intel Xeon), summing to 78 s.", "Our DFT code, r²SCAN relaxation, 2 runs (6 atoms): 14 s (640 k-points, 5 steps) and 18 s (9×9×9 k-mesh, 9 steps) on 16 vCPUs (Intel Xeon).", "Our DFT code, r²SCAN single point with band energies (6 atoms, 400 k-points, bands at 202 k-points): 63 s on 4 vCPUs (Intel Xeon).", "Our DFT code, r²SCAN single point with density of states (6 atoms, 175 k-points, 1,400-point k-mesh for the density of states): 35 s on 4 vCPUs (Intel Xeon).", "Our DFT code, r²SCAN+SOC single point with density of states (6 atoms, 175 k-points, 1,400-point k-mesh for the density of states): 26 s on 16 vCPUs (Intel Xeon).", "Together these used 42 vCPU-minutes."]}}